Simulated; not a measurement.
{"film": "RhSi", "face": "MnP-type RhSi(011)", "precursor": "Rh(CH2CHCH2)3", "co_reactants": ["SiH4", "H2"], "about": "A calculated cycle of thermal atomic layer deposition (ALD), in growth on one face of the film itself, so it says nothing of nucleation on another material. Its values are calculated, and use a measurement only where they say so. The precursor and the process may never have been tried, and volatility wasn't calculated. * marks an adsorbed species, (g) a gas and (s) a solid. Formulas show which atoms are joined, and no multiple bonds.", "caveat": "In rev-vdW-DF2's tests of this slab with Cl, CO and an adatom, a finer k-mesh than the energies' moved an energy of adsorption by up to 0.02 eV (1.2%), and more held layers by 0.05 eV (3.8%), where the percentages are of those energies' mean size. The film is taken to be this form of the crystal, though it may grow in another, or be amorphous.", "series": ["Thermal ALD on MnP-type RhSi(011) with SiH4 and then H2, in which the metal's precursor changes", "Thermal ALD on MnP-type RhSi(011) from Rh(CH2CHCH2)3, in which the co-reactant changes", "Thermal ALD from Rh(CH2CHCH2)3 and SiH4 and then H2, in which the film or its face changes"], "conditions": "Rh(CH2CHCH2)3 at 10 Pa for 2 s, then SiH4 at 100 Pa for 10 s, then H2 at 100 Pa for 10 s, each followed by 5 s in vacuum.", "method": {"slab": "The slab was cut from the crystal at rev-vdW-DF2's lattice (a = 5.570, b = 3.107, c = 6.393 Å), and is 7.0 Å thick, with its lowest 50% of atoms held and Si outermost. In rev-vdW-DF2 it had the lowest surface energy of 38 endings of 9 low-index faces that aren't polar, each in its smallest cell, at chemical potentials midway between those of the film's equilibria with its two neighbouring solids.", "dft": "Plane-wave PAW DFT in our DFT code. Each adsorbed fragment and each step was calculated alone on a slab about 11 to 14 Å wide. Learned potentials proposed poses and paths, and rev-vdW-DF2 gave the structures and the adsorbates' harmonic vibrations. r²SCAN+rVV10, optB88-vdW and RPBE are single points on those. optB88-vdW is close kin to rev-vdW-DF2, so their agreement shows little. RPBE has no dispersion, and can leave a molecule unbound on those structures, which acts as a false barrier to its landing, so its kinetics means little for bulky precursors.", "network": "The steps were listed by rule: the loss of each ligand, the scissions of small fragments, chosen transfers of H and of ligands, and the ways to volatile products. A step outside that list may be faster. A metal complex or silane that any of our cycles doses is taken only in the pose in which it lands, even where a step makes it on the face. Some have a form that is lower by 0.2 to about 2 eV, so such a step can be far too slow. A larger ligand breaks down only by the one or two routes that a rough search with the learned potential PET-MAD found easiest, and takes H in one order. That choice matters: for one Ru precursor, adding other cycles' carbon fragments cut the growth 7 to 600 times, and the precursor's own deposition thousands of times.", "rates": "Harmonic transition-state theory, on the adsorbates' own modes less a saddle's lowest, with those under 50 cm⁻¹ raised to that, and ideal gases with their full entropy. There's no tunnelling, and equivalent paths count once. Diffusion and a molecule's landing in its adsorbed state are assumed to have no barrier. An atom joins or leaves a solid, with no barrier, as a bare adatom. On a flat face a lone one usually lies well above the solid, so the last ligand may leave more easily at a real step or island. A metal atom can also do so with one of the face's O, as at a kink, and in a further run with one halogen. Either can give etching, which may or may not be real. Where DFT's layers of a compound film's own elements, or of Al or Zn, gather into islands, atoms also pass straight between those and the solids, which can speed etching as well as growth, though a step's values are a lone adatom's. Other atoms first have to leave theirs.", "simulation": "Our own mean-field rate equations, with 15 sites a nm² and nothing fitted to measurements, ran from the clean face for up to 100 cycles. Residues can go on building up for thousands, so even a growth that isn't marked as still changing may later fall, or stop. By-products never return, one with a metal, Si or B but no C or H leaves no faster than its vapour pressure in that functional allows (where it isn't also a reactant, and the calculated solids and 100 Pa of O2 can make it up; RPBE's is often many powers of ten above the others', and can give false etching), and the face keeps its structure. In a cycle, residues stay on top and block the face, and a solid that their chemical potentials favour is only noted. The precursor was also run by itself, on the steps that all its cycles on this face share, and once more with its metal's carbides, nitrides, oxides and phosphides free to grow and one atomic layer of the film within reach. Any carbon of its own can also become graphite, with no barrier, in a third such run, and in no other. In those three its own O, and its N except on a nitride, are crowded as its other fragments are. No other solid has a surface of its own, so the model can miss the growth of an oxide that ends a real window. The cycles ended sooner only where they repeated exactly, or were very slow to integrate. Any others are marked as still changing if their deposit varied by over 5% plus 0.005 atoms a nm² in the last 30, unless they swing. A swing's mean can depend on the time steps. The metal and each calculated compound of the film's two elements can grow, with no barrier to nucleation or to mixing, though a bare metal atom reaches a compound only through its pure solid, and one atomic layer of the earlier film can react in each cycle, or in the whole of a reactant's run by itself. Many windows rest on that depth. Si or B that nothing takes up stays adsorbed, so its dose limits itself by assumption. Bare foreign adatoms that are under 1e-20 a site name no solid, unless the face also holds islands of them, or bare carbon chains.", "crowding": "A fragment's binding weakens as in DFT's layers of it, or of one with the same two or more atoms other than H, and steeply beyond the densest, which a small cell can make too sharp for a large ligand. Any other, and NH3, is raised by the layer's spreading pressure times its van der Waals footprint, and if it's volatile by at most its binding. Any attraction in DFT's layers is left out, unless single atoms gather into islands. A gas with a calculated vapour pressure counts as volatile above 1e-4 Pa, a sharp switch that can itself start or stop the growth. Only this cycle's own layers lend their curves, so another cycle on this face may crowd the same fragment differently. A molecule that may lie on top of the layer takes almost no room, so one that evaporates slowly can pile up past a layer. A metal complex's saddle is raised as its reactants are, and any other by the mean of its two sides. There are no hydrogen bonds between unlike species, so NH3 and H2O are hindered too much. In 5678 of our rev-vdW-DF2 calculations of a fragment or a saddle in a layer of another, made after this rule was chosen, the mean rise was 0.52 eV, and 0.80 eV by this rule, whose mean error was 0.50 eV (77% of the rises' mean size). 40% of those layers were of O, CO, Cl or F, and 75% on pure metals. A full layer can jam, since a step's products need their whole size in it, which can give a false lack of growth. Growth can be very sensitive to those sizes: making one residue 7% smaller cut one cycle's a hundredfold, and giving fragments that differ only in H their own sizes, in place of one, moved some onsets by over 200 K, in several functionals alike. The model also assumes that H crowds only H, that bare metal atoms crowd only each other, that a co-reactant's own O, N, halogen, Si, B, Al or Zn species crowd only each other (but for O beside a halide or oxide precursor), and that all the rest crowd each other. In DFT's layers those groups do crowd each other. The assumption stands in for a real layer's defects and for reactions on top of it, so the groups' amounts can add up to more than a real face holds. One further run has a single group. Where a layer was calculated in two cells, and its lone fragment binds more strongly in the wider one than in the narrower, that gain is left out, as is any smaller repulsion."}, "checks_against_measurements": ["This model missed our pass mark against published processes (70% of each outcome right, and temperatures within 50 K, better than guessing their median and 75% in order). So did an earlier version, whose cases guided its changes. It ran at its own doses, on flat faces, and is fitted to no case, but wasn't built blind to any. Growth counted, self-limited or not, at any temperature that the paper tried, unless one foreign solid stayed favoured. The figures are rev-vdW-DF2's. Its new cases are too few for a pass. Of 6 processes that grew the metal, it grew it in 3, but all of those are just old cases with one more dose. In 6 that grew an oxide or a nitride, it grew no metal, but nothing else either. For 7 precursors, its temperatures of decomposition were a mean 219 K from the published ones (42% of the absolute temperature; +162 K with its sign), or 120 K (23%; +40 K) if their carbon can become graphite, against 85 K for guessing their median. Many of the published ones are only upper bounds, and one is disputed. On the old cases, which are no test of the changes, it grew the metal in 19 of the 24 that did (RPBE in 4, and rev-vdW-DF2 in 2 if every adsorbate crowds every other), and wrongly in 3 of the 11 that didn't. It was off by 78 K (16%; +58 K) in 18 lowest reported temperatures of growth, against 47 K for guessing, and by 267 K (50%; +255 K) in 8 of decomposition, or 126 K (24%; +37 K) with graphite, against 86 K. Temperatures outside 50 to 650 °C count as those ends, and without graphite 9 of the 15 precursors didn't decompose below 650 °C. Most of the processes that grew the metal burn the ligands of Ru, Rh or Ir, and none confirms the model's growth from a chloride, or of a silicide or an aluminide.", "Against the tabulated enthalpies of 26 whole reactions of 12 precursors (halides, carbonyls and RuO₄), for each molecule of precursor, the mean absolute error was 1.57 eV (47% of the mean size) in rev-vdW-DF2, 1.59 (47%) in r²SCAN+rVV10, 1.94 (57%) in optB88-vdW and 1.76 (52%) in RPBE. Every one was too far uphill in every method, so the methods' spread doesn't show this error. VASP repeated three of them in all but RPBE, and was a further 0.05 to 0.36 eV uphill (2% to 13% of the error). In rev-vdW-DF2, 93 differences between them of over 0.3 eV (5.1 on average) were 15% off, and 95% had the right sign. So rev-vdW-DF2 missed our pass mark (0.5 eV and 15%). For 3 that burn two precursors' ligands, the mean absolute error was 5.53 eV (8.9% of the mean size) in rev-vdW-DF2, 4.46 (7.1%) in r²SCAN+rVV10, 5.67 (9.1%) in optB88-vdW and 4.88 (7.8%) in RPBE. So rev-vdW-DF2 missed our pass mark (the same).", "Against 15 barriers of small molecules on Ru, Rh, Ir and NiAl, derived from measurements (three are those of functionals that match molecular beams, one of them RPBE), the mean absolute error was 0.41 eV (46% of the mean size) in rev-vdW-DF2, 0.50 (55%) in r²SCAN+rVV10, 0.35 (39%) in optB88-vdW and 0.16 (18%) in RPBE. On average rev-vdW-DF2 put the 7 from the gas 0.56 eV (77%) too low, the 5 splittings on the surface 0.29 eV (31%) too low and the 3 recombinations 0.28 eV (22%) too high. In rev-vdW-DF2, 29 differences between them of over 0.2 eV (0.87 on average) were 58% off, and 86% had the right sign. So rev-vdW-DF2 missed our pass mark (0.2 eV and 25%, with differences under 50% off and 85% right in sign). RPBE met it. Trends between faces are barely tested. No measured case had a halogen, a precursor or a large ligand, or was on Mo or a silicide.", "Against 9 binding energies of H, O and small molecules on Ru, Rh and Ir, derived from measurements, the mean absolute error was 0.33 eV (29% of the mean size) in rev-vdW-DF2, 0.49 (43%) in r²SCAN+rVV10, 0.33 (29%) in optB88-vdW and 0.29 (25%) in RPBE. In rev-vdW-DF2, all of them were too strong. RPBE's error is mostly that of NH₃ and two alkanes, which it binds too weakly or not at all. In rev-vdW-DF2, 7 differences between them of over 0.2 eV (0.61 on average) were 25% off, and 100% had the right sign. So rev-vdW-DF2 missed our pass mark (0.2 eV and 25%, with differences under 50% off and 85% right in sign). Trends between faces are barely tested. No measured case had a halogen, a precursor or a large ligand, or was on Mo or a compound."], "this_network": {"fragments": 43, "steps": {"with a saddle": 58, "with no saddle on their lowest proposed path": 5, "left out for want of a value": 1}, "layers": 11, "left_out": ["Rh(CH2CHCH2)* + H* → Rh* + CH3CHCH2*"]}, "how_steps_are_given": "Each functional's list is the reaction energy and the barrier (electronic, in eV), and log10 of the rate constant per second at 200, 300 and 400 °C. All are for the bare face, and count from reactants that lie apart, so crowding changes them. A rate is the constant times each reactant's coverage, and a landing's is for one site at its dose's pressure. The bonds and the prefactor are rev-vdW-DF2's, and the prefactor goes with the electronic barrier at 300 °C. The lists of fastest steps rank only scissions, chosen transfers and desorption, and not additions or most other reverse steps, which may be faster.", "cycle": {"simulation": "rev-vdW-DF2's at 200 °C", "outcome": "self-limited growth", "its last cycle's balance for each Rh atom, to two figures, without traces but with side reactions, which an endless supply of gas can make huge": "Rh(CH2CHCH2)3(g) + 1.3 SiH4(g) → 0.33 Rh3Si4(s) + 3 CH3CHCH2(g) + 1.2 H2(g)", "route": "One closed route along that cycle's net flows, for one unit of Rh3Si4. Others run beside it, so its net reaction needn't be the balance. On balance this route takes up no H2.", "net": {"reaction": "3 Rh(CH2CHCH2)3(g) + 4 SiH4(g) → Rh3Si4(s) + 9 CH3CHCH2(g) + 7/2 H2(g)", "electronic energy, and free energy at 200, 300 and 400 °C with each gas at 1 bar, in eV": {"rev-vdW-DF2": [-11.47, -15.45, -16.36, -17.26], "r²SCAN+rVV10": [-11.85, -15.82, -16.73, -17.63], "optB88-vdW": [-10.91, -14.88, -15.79, -16.69], "RPBE": [-11.98, -15.96, -16.87, -17.77]}, "agreement": "The functionals agree on the sign at 300 °C, where they differ by up to 1.08 eV, or 7% of its mean size.", "by_other_methods": {"about": "Enthalpy at 298 K, partly from measurement. The gases and the solid's free atoms are in each method, in Gaussians, with rev-vdW-DF2's vibrations. The atoms condense by their elements' measured enthalpies of sublimation (CRC Handbook, 2000), and a compound forms from its elements in rev-vdW-DF2. It has no spin–orbit coupling, whose lowering of a heavy atom would put deposition further downhill. No rate or simulation uses it. Against the tabulated enthalpies of 12 reductions of gaseous halides and oxides by H₂, the mean absolute error was 0.46 eV (20% of the mean size) in ωB97M-V, 0.55 (23%) in ωB97M(2) and 0.35 (15%) in CCSD(T). So ωB97M-V missed our pass mark (0.5 eV and 15%). On the 26 reactions by which the slabs' methods were checked, the mean absolute error was 0.72 eV (21% of the mean size) in ωB97M-V, 0.85 (25%) in ωB97M(2) and 0.32 (9.4%) in CCSD(T). On the 3 that burn ligands, the mean absolute error was 1.68 eV (2.7% of the mean size) in ωB97M-V, 1.68 (2.7%) in ωB97M(2) and 0.32 (2.1%) in CCSD(T) (on the 1 that gave a value). No scored case had Rh or Ir.", "enthalpy_at_25_°C_eV": {"CCSD(T)": -11.88, "ωB97M-V": -13.12, "ωB97M(2)": -10.86}}}, "doses": [{"dose": "Rh(CH2CHCH2)3", "sum": "3 Rh(CH2CHCH2)3(g) + 4 Si* → Rh3Si4(s) + 9/2 CH3CHCH2(g) + 9/2 CH2CHCH*", "steps": [{"step": "Rh(CH2CHCH2)3(g) → Rh(CH2CHCH2)3*", "times": "3", "rev-vdW-DF2": [-1.28, 0.0, 3.7, 3.7, 3.7], "r²SCAN+rVV10": [-1.51, 0.0, 3.7, 3.7, 3.7], "optB88-vdW": [-1.42, 0.0, 3.7, 3.7, 3.7], "RPBE": [-0.2, 0.0, 0.4, 0.2, 0.0]}, {"step": "Rh(CH2CHCH2)3* → Rh(CH2CHCH2)2(CH2CHCH)* + H*", "times": "3", "rev-vdW-DF2": [-1.42, 0.02, 13.0, 13.1, 13.1], "r²SCAN+rVV10": [-1.59, 0.01, 13.0, 13.1, 13.1], "optB88-vdW": [-1.34, 0.07, 12.8, 12.7, 12.6], "RPBE": [-0.37, 0.43, 8.9, 9.5, 9.9], "bonds_at_the_saddle": "C–H 1.49 Å", "log10_prefactor": 13.2}, {"step": "Rh(CH2CHCH2)2(CH2CHCH)* → Rh(CH2CHCH2)2* + CH2CHCH*", "times": "3", "rev-vdW-DF2": [-0.74, 0.73, 5.5, 6.9, 7.9], "r²SCAN+rVV10": [-0.81, 0.72, 5.6, 7.0, 8.0], "optB88-vdW": [-0.73, 0.68, 6.0, 7.3, 8.3], "RPBE": [-1.0, 0.43, 8.7, 9.5, 10.1], "bonds_at_the_saddle": "Rh–C 3.07 Å", "log10_prefactor": 13.3}, {"step": "Rh(CH2CHCH2)2* → Rh(CH2CHCH2)* + CH2CHCH2*", "times": "3", "rev-vdW-DF2": [-0.46, 0.49, 8.9, 9.7, 10.3], "r²SCAN+rVV10": [-0.47, 0.57, 8.0, 9.0, 9.7], "optB88-vdW": [-0.49, 0.44, 9.3, 10.1, 10.6], "RPBE": [-0.77, 0.38, 10.0, 10.7, 11.1], "bonds_at_the_saddle": "Rh–C 2.65 Å", "log10_prefactor": 14.0}, {"step": "Rh(CH2CHCH2)* → Rh* + CH2CHCH2*", "times": "3", "note": "Its lowest proposed path had no saddle. Any further barrier is the height of a pose on that path over the lowest one.", "rev-vdW-DF2": [0.77, 1.04, 1.8, 3.8, 5.1], "r²SCAN+rVV10": [0.86, 1.14, 0.7, 2.9, 4.4], "optB88-vdW": [0.7, 0.99, 2.4, 4.2, 5.5], "RPBE": [0.77, 1.18, 0.3, 2.5, 4.1], "log10_prefactor": 12.9}, {"step": "CH2CHCH2* → CH2CHCH* + H*", "times": "3/2", "rev-vdW-DF2": [0.12, 0.94, 3.6, 5.2, 6.3], "r²SCAN+rVV10": [0.05, 0.99, 3.1, 4.8, 5.9], "optB88-vdW": [0.11, 0.97, 3.4, 5.0, 6.2], "RPBE": [0.23, 0.99, 3.2, 4.8, 6.0], "bonds_at_the_saddle": "C–H 1.19 Å", "log10_prefactor": 13.5}, {"step": "CH2CHCH2* + H* → CH3CHCH2*", "times": "9/2", "rev-vdW-DF2": [0.0, 0.62, 7.1, 8.2, 9.0], "r²SCAN+rVV10": [0.06, 0.7, 6.3, 7.5, 8.3], "optB88-vdW": [-0.02, 0.68, 6.5, 7.7, 8.5], "RPBE": [-0.05, 0.69, 6.3, 7.6, 8.4], "bonds_at_the_saddle": "C–H 1.47 Å", "log10_prefactor": 13.6}, {"step": "CH3CHCH2* → CH3CHCH2(g)", "times": "9/2", "rev-vdW-DF2": [0.96, 0.96, 8.3, 9.9, 11.1], "r²SCAN+rVV10": [1.1, 1.1, 6.8, 8.7, 10.0], "optB88-vdW": [1.02, 1.02, 7.6, 9.4, 10.6], "RPBE": [0.26, 0.26, 13.0, 13.1, 13.1], "log10_prefactor": 18.4}, {"step": "Rh* → Rh(s)", "times": "3", "reaction_energy_eV": {"rev-vdW-DF2": -0.7, "r²SCAN+rVV10": -0.77, "optB88-vdW": -0.65, "RPBE": -0.54}}, {"step": "3/4 Rh(s) + Si* → 1/4 Rh3Si4(s)", "times": "4", "reaction_energy_eV": {"rev-vdW-DF2": -0.84, "r²SCAN+rVV10": -1.01, "optB88-vdW": -0.78, "RPBE": -0.84}}]}, {"dose": "SiH4", "sum": "9/2 CH2CHCH* + 4 SiH4(g) → 9/2 CH3CHCH2(g) + 7/2 H2(g) + 4 Si*", "steps": [{"step": "SiH4(g) → SiH4*", "times": "4", "rev-vdW-DF2": [-0.42, 0.0, 5.2, 5.1, 5.1], "r²SCAN+rVV10": [-0.51, 0.0, 5.2, 5.1, 5.1], "optB88-vdW": [-0.37, 0.0, 5.2, 5.1, 5.1], "RPBE": [0.14, 0.14, 1.1, 1.6, 1.9]}, {"step": "SiH4* → SiH3* + H*", "times": "4", "rev-vdW-DF2": [-1.01, 0.09, 12.1, 12.3, 12.4], "r²SCAN+rVV10": [-1.13, 0.12, 11.8, 12.0, 12.2], "optB88-vdW": [-0.97, 0.05, 12.5, 12.6, 12.7], "RPBE": [-0.95, 0.05, 12.5, 12.6, 12.7], "bonds_at_the_saddle": "Si–H 1.60 Å", "log10_prefactor": 13.1}, {"step": "SiH3* → SiH2* + H*", "times": "4", "rev-vdW-DF2": [-0.09, 0.2, 11.1, 11.4, 11.6], "r²SCAN+rVV10": [-0.11, 0.19, 11.1, 11.4, 11.7], "optB88-vdW": [-0.14, 0.19, 11.1, 11.4, 11.7], "RPBE": [-0.1, 0.2, 11.0, 11.4, 11.6], "bonds_at_the_saddle": "Si–H 1.99 Å", "log10_prefactor": 13.1}, {"step": "SiH2* → SiH* + H*", "times": "4", "rev-vdW-DF2": [0.03, 0.46, 8.1, 8.9, 9.5], "r²SCAN+rVV10": [0.0, 0.49, 7.8, 8.7, 9.3], "optB88-vdW": [0.04, 0.52, 7.4, 8.3, 9.0], "RPBE": [-0.13, 0.36, 9.2, 9.8, 10.2], "bonds_at_the_saddle": "Si–H 1.71 Å", "log10_prefactor": 12.9}, {"step": "SiH* → Si* + H*", "times": "4", "rev-vdW-DF2": [-0.23, 0.35, 9.7, 10.3, 10.7], "r²SCAN+rVV10": [-0.21, 0.38, 9.4, 10.1, 10.5], "optB88-vdW": [-0.28, 0.38, 9.4, 10.1, 10.5], "RPBE": [-0.21, 0.4, 9.1, 9.8, 10.3], "bonds_at_the_saddle": "Si–H 1.58 Å", "log10_prefactor": 13.4}, {"step": "CH2CHCH* + H* → CH2CHCH2*", "times": "9/2", "rev-vdW-DF2": [-0.12, 0.82, 4.5, 6.1, 7.2], "r²SCAN+rVV10": [-0.05, 0.95, 3.2, 5.0, 6.2], "optB88-vdW": [-0.11, 0.85, 4.2, 5.8, 6.9], "RPBE": [-0.23, 0.75, 5.3, 6.7, 7.7], "bonds_at_the_saddle": "C–H 1.19 Å", "log10_prefactor": 13.3}, {"step": "CH2CHCH2* + H* → CH3CHCH2*", "times": "9/2", "values": "as above"}, {"step": "CH3CHCH2* → CH3CHCH2(g)", "times": "9/2", "values": "as above"}, {"step": "2 H* → H2*", "times": "7/2", "note": "Its top is the highest of several saddles.", "rev-vdW-DF2": [0.52, 0.73, 6.4, 7.7, 8.5], "r²SCAN+rVV10": [0.69, 0.84, 5.3, 6.7, 7.7], "optB88-vdW": [0.55, 0.88, 4.9, 6.4, 7.5], "RPBE": [0.46, 0.84, 5.3, 6.7, 7.7], "bonds_at_the_saddle": "H–H 1.30 Å", "log10_prefactor": 14.1}, {"step": "H2* → H2(g)", "times": "7/2", "rev-vdW-DF2": [0.05, 0.05, 11.7, 11.7, 11.6], "r²SCAN+rVV10": [0.05, 0.05, 11.7, 11.7, 11.6], "optB88-vdW": [0.07, 0.07, 11.6, 11.5, 11.5], "RPBE": [-0.01, 0.0, 12.4, 12.3, 12.1], "log10_prefactor": 12.2}]}]}, "competing_reactions": {"fastest_steps_of_each_reactant_and_ligand": {"Rh(CH2CHCH2)3*": [{"step": "Rh(CH2CHCH2)3* → Rh(CH2CHCH2)2(CH2CHCH)* + H*", "values": "as above"}, {"step": "Rh(CH2CHCH2)3* → Rh(CH2CHCH2)2* + CH2CHCH2*", "note": "Its lowest proposed path only rose, with no saddle, so the barrier is a lower bound for that path.", "rev-vdW-DF2": [-2.28, 0.27, 10.0, 10.5, 10.9], "r²SCAN+rVV10": [-2.45, 0.31, 9.6, 10.2, 10.6], "optB88-vdW": [-2.18, 0.26, 10.1, 10.6, 10.9], "RPBE": [-1.6, 0.19, 10.9, 11.2, 11.4], "log10_prefactor": 12.9}, {"step": "Rh(CH2CHCH2)3* → Rh(CH2CHCH2)2(CH2CCH2)* + H*", "rev-vdW-DF2": [-1.5, 0.85, 5.9, 7.2, 8.1], "r²SCAN+rVV10": [-1.72, 0.86, 5.8, 7.1, 8.1], "optB88-vdW": [-1.37, 0.93, 5.0, 6.5, 7.5], "RPBE": [-0.41, 1.13, 2.8, 4.7, 6.0], "bonds_at_the_saddle": "C–H 1.71 Å", "log10_prefactor": 14.7}, {"step": "Rh(CH2CHCH2)3* → Rh(CH2CHCH2)3(g)", "rev-vdW-DF2": [1.28, 1.28, 4.7, 7.1, 8.6], "r²SCAN+rVV10": [1.51, 1.51, 2.3, 5.0, 6.9], "optB88-vdW": [1.42, 1.42, 3.2, 5.8, 7.6], "RPBE": [0.2, 0.2, 13.0, 13.1, 13.1], "log10_prefactor": 18.3}], "SiH4*": [{"step": "SiH4* → SiH3* + H*", "values": "as above"}, {"step": "SiH4* → SiH4(g)", "rev-vdW-DF2": [0.42, 0.42, 11.1, 11.7, 12.1], "r²SCAN+rVV10": [0.51, 0.51, 10.1, 10.9, 11.5], "optB88-vdW": [0.37, 0.37, 11.6, 12.2, 12.5], "RPBE": [-0.14, 0.0, 13.0, 13.1, 13.1], "log10_prefactor": 15.4}], "H2*": [{"step": "H2* → H2(g)", "values": "as above"}, {"step": "H2* → 2 H*", "note": "Its top is the highest of several saddles.", "rev-vdW-DF2": [-0.52, 0.21, 8.6, 8.8, 9.0], "r²SCAN+rVV10": [-0.69, 0.15, 9.3, 9.4, 9.5], "optB88-vdW": [-0.55, 0.32, 7.4, 7.8, 8.1], "RPBE": [-0.46, 0.39, 6.7, 7.3, 7.7], "bonds_at_the_saddle": "H–H 1.30 Å", "log10_prefactor": 10.7}], "CH2CHCH2*": [{"step": "CH2CHCH2* → CH2CHCH* + H*", "values": "as above"}, {"step": "CH2CHCH2* → CH2CCH2* + H*", "rev-vdW-DF2": [0.42, 1.26, 1.0, 3.0, 4.5], "r²SCAN+rVV10": [0.38, 1.33, 0.2, 2.4, 3.9], "optB88-vdW": [0.43, 1.4, -0.5, 1.7, 3.4], "RPBE": [0.63, 1.48, -1.3, 1.1, 2.8], "bonds_at_the_saddle": "C–H 1.72 Å", "log10_prefactor": 14.1}]}, "the_precursor_alone": {"about": "One dose and purge of the precursor on the clean face at 400 °C, in rev-vdW-DF2's simulation.", "gases_given_off_less_taken_up_per_nm2": {"CH3CHCH2(g)": 39, "CH2CCH2(g)": 38, "Rh(CH2CHCH2)3(g)": -27, "C2H2(g)": 6.9, "H2(g)": 4.4, "C2H4(g)": 0.17, "CH3(g)": 0.039}, "left_on_each_nm2": {"C2*": 0.12, "Rh*": 0.093}, "one_of_its_routes": "Rh(CH2CHCH2)3(g) → Rh(s) + 3/2 CH3CHCH2(g) + 3/2 CH2CCH2(g)", "steps": [{"step": "Rh(CH2CHCH2)3(g) → Rh(CH2CHCH2)3*", "values": "as above"}, {"step": "Rh(CH2CHCH2)3* → Rh(CH2CHCH2)2(CH2CHCH)* + H*", "values": "as above"}, {"step": "Rh(CH2CHCH2)2(CH2CHCH)* → Rh(CH2CHCH2)2* + CH2CHCH*", "values": "as above"}, {"step": "Rh(CH2CHCH2)2* → Rh(CH2CHCH2)* + CH2CHCH2*", "values": "as above"}, {"step": "Rh(CH2CHCH2)* → Rh* + CH2CHCH2*", "values": "as above"}, {"step": "Rh* → Rh(s)", "values": "as above"}, {"step": "CH2CHCH2* → CH2CCH2* + H*", "times": "3/2", "values": "as above"}, {"step": "CH2CHCH* + H* → CH2CHCH2*", "values": "as above"}, {"step": "CH2CHCH2* + H* → CH3CHCH2*", "times": "3/2", "values": "as above"}, {"step": "CH3CHCH2* → CH3CHCH2(g)", "times": "3/2", "values": "as above"}, {"step": "CH2CCH2* → CH2CCH2(g)", "times": "3/2", "rev-vdW-DF2": [1.84, 1.84, -0.6, 2.6, 4.9], "r²SCAN+rVV10": [2.06, 2.06, -3.0, 0.7, 3.2], "optB88-vdW": [1.79, 1.79, -0.1, 3.1, 5.3], "RPBE": [0.94, 0.94, 9.0, 10.6, 11.7], "log10_prefactor": 18.8}]}, "by_thermodynamics": {"about": "Each reactant's most favourable overall reaction by itself or with the film, whatever its rate, among the calculated solids and this network's gases, by rev-vdW-DF2's free energy at 300 °C.", "Rh(CH2CHCH2)3": {"reaction": "3/2 RhSi(s) + Rh(CH2CHCH2)3(g) → 1/2 Rh5Si3(s) + 21/4 C(s) + 15/4 CH4(g)", "electronic energy, and free energy at 200, 300 and 400 °C with each gas at 1 bar, in eV": {"rev-vdW-DF2": [-5.8, -7.54, -7.87, -8.18], "r²SCAN+rVV10": [-5.97, -7.71, -8.04, -8.36], "optB88-vdW": [-5.79, -7.53, -7.86, -8.18], "RPBE": [-5.33, -7.07, -7.4, -7.71]}, "agreement": "The functionals agree on the sign at 300 °C, where they differ by up to 0.64 eV, or 8% of its mean size."}, "SiH4": {"reaction": "3 RhSi(s) + SiH4(g) → Rh3Si4(s) + 2 H2(g)", "electronic energy, and free energy at 200, 300 and 400 °C with each gas at 1 bar, in eV": {"rev-vdW-DF2": [-0.26, -0.77, -0.87, -0.97], "r²SCAN+rVV10": [-0.26, -0.77, -0.87, -0.97], "optB88-vdW": [-0.15, -0.66, -0.75, -0.85], "RPBE": [-0.06, -0.58, -0.67, -0.77]}, "agreement": "The functionals agree on the sign at 300 °C, where they differ by up to 0.20 eV, or 25% of its mean size."}, "H2": "none"}, "decomposition_in_the_gas": {"method": "Single points in Gaussian bases in our DFT code, on PBE0-D3(BJ) structures, for the single steps that a search with the learned potential OrbMol-v2 found likeliest. Saddles have transition-state theory's rates, and bonds that break without one a ceiling, from rejoining at every collision. The rates are for 10 Pa of the vapour in 100 Pa of N2, and are forward ones alone, so less is lost where the products rejoin. Surfaces, chains and routes of several steps aren't counted, and can be far faster. Against 5 measured rates of silanes' and aluminium alkyls' eliminations at high pressure, the rates were off by a mean factor of 18.1 in ωB97M-V, 19.8 in PBE0-D3(BJ) and 86.0 in r²SCAN-D4. As free-energy barriers, in ωB97M-V, 8 differences between them of over 0.2 eV (0.68 on average) were 29% off, and 100% had the right sign. So ωB97M-V missed our pass mark (tenfold, with differences under 50% off and 85% right in sign). No transition metal's rate was checked, nor the slowing at low pressure. These rates aren't in the simulation.", "Rh(CH2CHCH2)3": {"fastest_at_400_°C": "Rh(CH2CHCH2)3 → Rh(CH2CHCH2)2 + CH2CHCH2", "doubts": ["Some of these results are doubtful; see the notes after them."], "log10 of a ceiling on the calculated channels' forward rate per second at 200, 300 and 400 °C": {"ωB97M-V": [-1.8, 1.6, 3.9], "PBE0-D3(BJ)": [-2.3, 1.6, 4.2], "r²SCAN-D4": [-3.0, 1.0, 3.7], "ωB97M(2)": [-7.4, -2.7, 0.6], "CCSD(T)": [-5.3, -1.0, 2.1]}, "notes_on_the_results": {"doubts": ["The total lacks Rh(CH2CHCH2)3 → RhH(CH2CHCH2)2 + CH2CCH2, which has no rate but may be faster.", "ωB97M-V's energy of Rh(CH2CHCH2)3 → Rh(CH2CHCH2)2 + CH2CHCH2 is 34 kJ/mol below CCSD(T)'s 261 (both electronic), so the main value is unsure.", "The energy of Rh(CH2CHCH2)3 → Rh(CH2CHCH2)2 + CH2CHCH2 by ωB97M(2) lies 51 kJ/mol outside the other functionals' 221 to 227 (all electronic). Either side may be wrong."]}}, "SiH4": {"fastest_at_400_°C": "SiH4 → SiH2 + H2", "doubts": ["This molecule is one of the check's. At 837 °C and high pressure, ωB97M-V's rate for single molecules is 7.4 times too slow."], "log10 of the calculated channels' forward rate per second at 200, 300 and 400 °C": {"ωB97M-V": [-13.9, -9.4, -6.3], "PBE0-D3(BJ)": [-14.8, -10.2, -6.9], "r²SCAN-D4": [-15.2, -10.5, -7.2], "ωB97M(2)": [-14.9, -10.2, -7.0], "CCSD(T)": [-14.4, -9.8, -6.7]}}, "H2": {"fastest_at_400_°C": "H2 → 2 H", "log10 of a ceiling on the calculated channels' forward rate per second at 200, 300 and 400 °C": {"ωB97M-V": [-39.8, -31.6, -25.8], "PBE0-D3(BJ)": [-38.0, -30.1, -24.5], "r²SCAN-D4": [-39.4, -31.3, -25.6], "ωB97M(2)": [-39.8, -31.6, -25.8], "CCSD(T)": [-40.2, -31.9, -26.1]}}}}, "simulated_growth": {"about": "Simulated every 25 °C. Growth is the metal's atoms a nm² in the last cycle, and counts from 0.15. It's unlimited, as in chemical vapour deposition, if it's over 30 or if a dose of the precursor by itself still deposits over a quarter as much after 200 to 1,900 s of it, on the shared steps, which lack any traps or routes that this cycle's add. That deposit may then still be changing, by tenfold or more. What one reactant deposits otherwise is named at about that share, and etching is a net loss of the metal. Such rates assume an endless supply of gas. Self-limited growth needn't be saturated, since the cycle may clear the residues that stop a reactant by itself. A window is where growth is self-limited, the metal's share of the deposit is within 9 at.% of the film's, the precursor doesn't go on depositing with its residues, and no foreign solid is named. One is named only if it's favoured at the end of every dose (in unlimited growth, of the precursor's), among the elements and the incomplete set of compounds, nearly all binary, that were calculated. The face also has to hold over one atom a nm² of each of its foreign elements, even if only in whole ligands, so a solid may be favoured within a window too. Of several, the one that gains most for each of its atoms is named, though another may be more stable. Where the cycles swing, and no solid passes that test in all of them, one that passes it in over half of them is named. Wherever growth passed those tests as self-limited, up to five cycles were also run with the precursor's dose 100 times as long, and likewise with that of any co-reactant with Al or Zn. The precursor's part of a deposit is its metal, and that co-reactant's is all the rest. Unless that part was then under 4.5 atoms a nm², or under 7.5 times the usual growth, whole runs followed with the dose 10 and 100 times as long, and one that swings gives its mean. A rise from one length to the next is steep if each usual dose's length adds over 0.15 atoms a nm², and over a quarter of the usual growth. Growth doesn't count as self-limited where that part passes 45 atoms a nm² (80 for the precursor on a metal, with a co-reactant of Si or B, or with one of Al or Zn where the precursor alone deposits under 0.15) with or after a steep rise, even if it then levels off. Where the hundredfold dose gave under 45, but over 13.5 and over 22.5 times the usual growth, a dose 1,000 times as long was run too, which counts only if its own rise is steep. All those runs start from the clean face, which a longer dose can poison sooner, so a rise can be missed. The amounts are given up to 400 °C, and not for the further runs. All four functionals put every checked deposition from a halide, a carbonyl or RuO4 too far uphill, by about half of its enthalpy's mean size, so a lack of growth, or etching, may be false even where they agree.", "doubt": "Its outcome depends on steps whose tops weren't found. At 75 to 300 °C in rev-vdW-DF2; 100 to 350 °C in r²SCAN+rVV10; 50 to 325 °C in optB88-vdW; 125 to 300 and 425 to 650 °C in RPBE the deposit's ratio of Si to Rh is over an eighth off 1, so some or all of it is another silicide or the metal, though it counts as RhSi. Any metal from the precursor by itself grows at this compound face's rates, though it would soon cover the face, so such growth may be false. As the precursor lands, a ligand already lets go of much of its hold on the metal, so its binding includes that, and its first barriers aren't those of the whole molecule. Whether a search finds such a form is partly chance, and can make similar precursors' binding differ by over 2 eV. The precursor's carbon has no sink in the model's main runs, so any that stays shuts the face, and limits the growth by assumption. A lack of deposition by the precursor alone, or a window's upper end, is therefore no sign that it's stable. In the other limit, if its carbon can also become graphite with no barrier, which may be too easy, the precursor alone first goes on depositing at 300 °C in rev-vdW-DF2. Only bare C atoms and chains become graphite, so any other fragments can jam the face, and delay that by over 100 K. In rev-vdW-DF2 at 200 °C more of the metal goes into Rh3Si4 than into RhSi. It counts as the film because the whole deposit is within 9 at.% of its composition.", "rev-vdW-DF2": {"outcomes": {"50 °C": "no growth of RhSi", "75 to 300 °C": "self-limited growth", "325 to 650 °C": "unlimited growth, with solid C favoured"}, "°C": [100, 150, 200, 250, 300, 350, 400], "Rh in a cycle": [2.0, 3.1, 3.3, 3.3, 3.3, 4.5, 24], "Si in a cycle": [2.7, 4.2, 4.4, 4.4, 4.4, 6.0, 33], "Rh from the precursor alone, with no sink for its carbon": [0, 0, 0, 0, 0.18, 3.9, 28], "Rh from the precursor alone, if its residues can form solids, and its carbon graphite, with no barrier": [0, 0, 0, 0, 0.21, 4.1, 30], "C left in broken ligands by its first dose": [12, 17, 17, 17, 15, 0.57, 0.27], "at_50_°C_where_the_cycles_give_no_growth": {"left_on_each_nm2": {"Si*": 14, "Rh(CH2CHCH2)*": 3.8}, "most_limiting_step": "Rh(CH2CHCH2)* → Rh* + CH2CHCH2*, in the dose and purge of SiH4. Its barrier on the bare face is 1.04 eV. Made ten times faster both ways, it raises the growth a few cycles later from 0.084 to 0.59, the most of 17 tried that pile up no residue. Over the last 20 of 200 more cycles the mean growth is 0.58 with that haste, and 0.084 without. It makes a bare adatom, which real growth may not need."}}, "r²SCAN+rVV10": {"outcomes": {"50 to 75 °C": "no growth of RhSi", "100 to 350 °C": "self-limited growth", "375 to 650 °C": "unlimited growth, with solid C favoured"}, "°C": [100, 150, 200, 250, 300, 350, 400], "Rh in a cycle": [0.55, 2.4, 3.5, 3.4, 3.3, 3.2, 4.4], "Si in a cycle": [0.73, 3.2, 4.6, 4.6, 4.4, 4.3, 5.9], "Rh from the precursor alone, with no sink for its carbon": [0.019, 0, 0, 0, 0.0053, 0.31, 3.5], "Rh from the precursor alone, if its residues can form solids, and its carbon graphite, with no barrier": [0.019, 0, 0, 0, 0.0061, 0.36, 4.1], "C left in broken ligands by its first dose": [7.7, 12, 18, 18, 17, 15, 1.9], "at_75_°C_where_the_cycles_give_no_growth": {"left_on_each_nm2": {"Si*": 15, "Rh(CH2CHCH2)*": 3.8}, "most_limiting_step": "Rh(CH2CHCH2)* → Rh* + CH2CHCH2*, in the dose and purge of SiH4. Its barrier on the bare face is 1.14 eV. Made ten times faster both ways, it raises the growth a few cycles later from 0.054 to 0.31, the most of 18 tried that pile up no residue. Over the last 20 of 200 more cycles the mean growth is 0.3 with that haste, and 0.054 without. It makes a bare adatom, which real growth may not need."}}, "optB88-vdW": {"outcomes": {"50 to 325 °C": "self-limited growth", "350 to 650 °C": "unlimited growth, with solid C favoured"}, "°C": [100, 150, 200, 250, 300, 350, 400], "Rh in a cycle": [2.8, 3.9, 3.8, 3.8, 3.7, 3.8, 6.2], "Si in a cycle": [3.7, 5.1, 5.1, 5.0, 5.0, 5.1, 8.3], "Rh from the precursor alone, with no sink for its carbon": [0, 0, 0, 0, 0.008, 2.9, 5.7], "Rh from the precursor alone, if its residues can form solids, and its carbon graphite, with no barrier": [0, 0, 0, 0, 0.0081, 3.0, 6.0], "C left in broken ligands by its first dose": [15, 18, 18, 18, 17, 14, 0.032]}, "RPBE": {"outcomes": {"50 to 100 °C": "no growth of RhSi", "125 to 300 °C": "self-limited growth", "325 to 400 °C": "unlimited growth, with solid C favoured", "425 to 650 °C": "unlimited growth"}, "°C": [100, 150, 200, 250, 300, 350, 400], "Rh in a cycle": [0.053, 0.32, 0.39, 0.4, 0.39, 0.41, 0.54], "Si in a cycle": [0.07, 0.42, 0.52, 0.53, 0.52, 0.55, 0.71], "Rh from the precursor alone, with no sink for its carbon": [0.0052, 0.007, 0.007, 0.0096, 0.028, 0.56, 0.64], "Rh from the precursor alone, if its residues can form solids, and its carbon graphite, with no barrier": [0.0052, 0.007, 0.007, 0.0096, 0.31, 0.56, 0.64], "still_changing_in_the_last_cycle": "50 °C", "C left in broken ligands by its first dose": [1.0, 1.2, 1.8, 1.9, 1.9, 1.4, 0.053], "at_100_°C_where_the_cycles_give_no_growth": {"left_on_each_nm2": {"Si*": 13, "Rh(CH2CHCH2)*": 1.4}, "most_limiting_step": "Rh(CH2CHCH2)* → Rh* + CH2CHCH2*, in the dose and purge of SiH4. Its barrier on the bare face is 1.18 eV. Made ten times faster both ways, it raises the growth a few cycles later from 0.053 to 0.21, the most of 12 tried that pile up no residue. Over the last 20 of 200 more cycles the mean growth is 0.2 with that haste, and 0.053 without. It makes a bare adatom, which real growth may not need."}}, "rev-vdW-DF2, if every adsorbate crowds every other": {"50 °C": "no growth of RhSi", "75 °C": "self-limited growth", "100 to 125 °C": "no growth of RhSi", "150 °C": "self-limited growth; a dose converts or removes nearly all of the main solid within reach, so the amounts may depend on that assumed depth", "175 to 575 °C": "no growth of RhSi", "600 to 650 °C": "unlimited growth, with solid C favoured"}}, "one_simulated_cycle": {"about": "Cycle 9 of rev-vdW-DF2's simulation at 200 °C, on each nm². Only the largest amounts are given.", "doses": [{"dose": "Rh(CH2CHCH2)3", "gases_given_off_less_taken_up": {"CH3CHCH2(g)": 4.2, "Rh(CH2CHCH2)3(g)": -3.3, "H2(g)": 0.29, "CH2CCH2(g)": 0.0098}, "left_after_its_purge": {"Si*": 9.7, "CH2CHCH*": 4.8, "SiCH2CHCH2*": 1.0}, "change_in_solids": {"Rh3Si4(s)": 1.1, "RhSi(s)": 0.049}}, {"dose": "SiH4", "gases_given_off_less_taken_up": {"CH3CHCH2(g)": 5.6, "SiH4(g)": -4.4, "H2(g)": 3.7}, "left_after_its_purge": {"Si*": 15, "CH2CHCH*": 0.14}, "change_in_solids": {"RhSi(s)": -0.047}}, {"dose": "H2", "gases_given_off_less_taken_up": {"H2(g)": -0.14, "CH3CHCH2(g)": 0.14}, "left_after_its_purge": {"Si*": 15}, "change_in_solids": {}}]}, "simulated_window_up_to_400_°C": {"rev-vdW-DF2": "75 to 300 °C", "r²SCAN+rVV10": "100 to 350 °C", "optB88-vdW": "50 to 325 °C", "RPBE": "125 to 300 °C", "agreement": "All have one, and share 125 to 300 °C.", "rev-vdW-DF2, if every adsorbate crowds every other": "75 and 150 °C", "rev-vdW-DF2, if the steps whose tops weren't found have no barrier": "50 to 300 °C", "what the precursor's own deposition leaves of each window if its carbon can also become graphite with no barrier": {"rev-vdW-DF2": "75 to 300 °C", "r²SCAN+rVV10": "100 to 350 °C", "optB88-vdW": "50 to 325 °C", "RPBE": "125 to 275 °C"}, "caveat": "Within rev-vdW-DF2's window, a long dose of the precursor by itself favours solid C. It might go on decomposing on that solid, which the model can't show, so a real window may end far lower.", "solids_within_a_cycle": "At 200 °C rev-vdW-DF2 favours solid C after Rh(CH2CHCH2)3, by 1.65 eV an atom. The model keeps such atoms on top, for another dose to remove, so a real film may be less pure, or that solid."}}